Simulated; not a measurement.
{"material": "amorphous HfAl₂O₅", "defect": "Cr in place of Al", "method": "These results are calculated by density functional theory, in the hybrid HSE06 unless a key names another functional. The film is modelled by 6 periodic cells, with no surface, which were chosen from 8 for a low energy and a wide gap. First the learned potential PET-MAD-S 1.6 quenched them from the melt at about 70 K/ps, with springs to keep hot anions from pairing. r²SCAN then aged each by keeping whichever of over 100 local disturbances lowered it, and r²SCAN+rVV10 relaxed it to zero stress. Plain r²SCAN then relaxed its atoms once more. Each site is a random Al atom of a cell. The film only relaxes about the defect, and isn't melted or annealed with it, so an impurity that was there during growth may be bonded otherwise. Our plane-wave PAW DFT code relaxed each charge at fixed volume and spin, first in r²SCAN (500 eV) from distorted starts and from the neighbouring charges' structures, and then in HSE06 (450 eV) from the best of those, and at some sites also from the bond that two holes make in the cell with nothing added, at the k-point (¼, ¼, ¼), with Γ too for the band edges. Spin–orbit coupling and zero-point motion are left out. Charged cells have Kumagai and Oba's correction, and vertical levels that of Gake et al., both in our own code, with the film's dielectric constants from perturbation theory in r²SCAN, at Γ in one to three of its cells. A carrier that is trapped away from the defect gets a point charge of its own, even in a neutral cell. Where such a neutral has one pair and no spin, the defect's point charge is shifted by the dipole of the ions' moves. With a distant carrier the correction is rough, and can be off by more than the error stated below.", "known_error": "In our tests, mostly on vacancies, H and main-group guests in oxides and nitrides, a site's thermodynamic level in HSE06 moved by 0.05 eV in VASP at the same structures (root mean square), by 0.2 in a cell four times as large, and by 0.2 with 60% more starts, which moved a mean of six sites by 0.1. Most hardly moved, and a few by 1 eV or more. Those starts moved HSE06's vertical levels by 0.4 eV, and formation energies in both HSE06 and r²SCAN by 0.2, apart from two sites in Si₃N₄. Where we compared them, HSE06's gaps of such cells lay from about 1.5 eV under measured ones (SiO₂ and AlN) to about 1 over (Nb₂O₅), so whether a level near an edge is in a real film's gap isn't settled.", "check_against_measurements": "In HSE06, eleven vertical levels in amorphous oxides were 0.9 eV from measured absorption, photoemission and detrapping energies (root mean square), which misses our bar of 0.6, though an absorption also has the attraction that these leave out. The error in a change was 1.2 eV, against 2.1 for predicting none. HSE06's thermodynamic levels in two silicate glasses failed against redox potentials in melts: under 80% of pairs were in order, and changes were worse than predicting none. A melt compensates each charge and these cells don't, and the errors follow the defect's charge, by about 1 eV for each unit.", "definitions": "A level is the Fermi level at which two relaxed charges are equal in energy, whatever barrier lies between them. A vertical level keeps the atoms of its first charge, and has no attraction between electron and hole. Each method's edges are its own highest filled and lowest empty levels of the same cell with nothing added. They can be tail states, and they and the film's own traps can lie on the miscoordinated atoms that a fast quench leaves. U is the level at which a charge gains an electron less that at which it loses one. It is given only at sites where every carrier is on or beside the defect, and the spin on the Cr changes in both steps with no bond between anions made or broken, so its mean needn't be the difference of the mean levels. A carrier counts as spread if under about half of it lies in a sphere of 15 atoms' volume. So small a cell can't hold a shallow, hydrogen-like state. A state with no unpaired electron is spin-restricted. Some vertical levels' final states were also tried with two unpaired electrons, of parallel or opposed spins, and the lowest that is on or beside the defect counts. Each method has its own state of each charge, which is the lowest that it found before any correction, except that one with a spread carrier has to be 0.7 eV lower to count, and one with a carrier trapped elsewhere 0.5 eV. Charges that weren't tried can be lower, as the film itself can trap further carriers. A bond is any contact within 0.45 Å of the covalent radii's sum that no third atom bridges at over 80°. But two cations, or two anions, that have two N or O neighbours in common count as bonded only if they share a filled orbital near the gap. Formation energies have the Fermi level at the method's own valence edge, and exchange atoms with bcc Cr and fcc Al. They leave out what the glass itself gained, where undoing the defect shows a gain. If the Cr held all the change, its formal valence would be the charge plus 3.", "charges_tried": ["+3", "+2", "+1", "0", "−1"], "sites": 6, "levels": [{"charges": "+3/+2", "above_valence_edge_in_hse06_ev": {"mean": 0.66, "standard_deviation": 0.38, "sites": 6}, "below_conduction_edge_in_hse06_ev": {"mean": 5.07, "standard_deviation": 0.36, "sites": 6}, "above_valence_edge_by_site_in_hse06_ev": [0.29, 1.24, 0.9, 0.32, 0.77, 0.42], "above_valence_edge_where_all_carriers_are_on_or_beside_the_defect_in_hse06_ev": {"mean": 0.54, "standard_deviation": 0.28, "sites": 5}, "above_valence_edge_in_r2scan_ev": {"mean": 0.11, "standard_deviation": 0.35, "sites": 6}, "notes_on_hse06": ["At 1 of the 6 sites a carrier lies mainly on the film's atoms beyond the defect's first neighbours at charge +3, in a trap that the film has anyway or that the defect made."]}, {"charges": "+2/+1", "above_valence_edge_in_hse06_ev": {"mean": 0.93, "standard_deviation": 0.32, "sites": 6}, "below_conduction_edge_in_hse06_ev": {"mean": 4.8, "standard_deviation": 0.36, "sites": 6}, "above_valence_edge_by_site_in_hse06_ev": [0.93, 0.81, 1.34, 0.41, 0.92, 1.19], "above_valence_edge_in_r2scan_ev": {"mean": 0.54, "standard_deviation": 0.32, "sites": 6}}, {"charges": "+1/0", "above_valence_edge_in_hse06_ev": {"mean": 2.06, "standard_deviation": 0.36, "sites": 6}, "below_conduction_edge_in_hse06_ev": {"mean": 3.67, "standard_deviation": 0.46, "sites": 6}, "above_valence_edge_by_site_in_hse06_ev": [2.07, 1.53, 1.87, 2.02, 2.58, 2.32], "above_valence_edge_in_r2scan_ev": {"mean": 1.62, "standard_deviation": 0.37, "sites": 6}}, {"charges": "0/−1", "above_valence_edge_in_hse06_ev": {"mean": 3.89, "standard_deviation": 0.22, "sites": 6}, "below_conduction_edge_in_hse06_ev": {"mean": 1.84, "standard_deviation": 0.4, "sites": 6}, "above_valence_edge_by_site_in_hse06_ev": [3.66, 3.76, 3.78, 4.26, 3.85, 4.06], "above_valence_edge_in_r2scan_ev": {"mean": 3.35, "standard_deviation": 0.24, "sites": 6}}, {"charges": "+3/+1", "above_valence_edge_in_hse06_ev": {"mean": 0.79, "standard_deviation": 0.27, "sites": 6}, "below_conduction_edge_in_hse06_ev": {"mean": 4.94, "standard_deviation": 0.28, "sites": 6}, "above_valence_edge_by_site_in_hse06_ev": [0.61, 1.03, 1.12, 0.37, 0.84, 0.8], "above_valence_edge_where_all_carriers_are_on_or_beside_the_defect_in_hse06_ev": {"mean": 0.75, "standard_deviation": 0.28, "sites": 5}, "above_valence_edge_in_r2scan_ev": {"mean": 0.33, "standard_deviation": 0.3, "sites": 6}, "notes_on_hse06": ["At 1 of the 6 sites a carrier lies mainly on the film's atoms beyond the defect's first neighbours at charge +3, in a trap that the film has anyway or that the defect made."]}], "vertical_levels": [{"from_charge": "+3", "to_charge": "+2", "above_valence_edge_in_hse06_ev": {"mean": 1.93, "standard_deviation": 0.28, "sites": 5}, "below_conduction_edge_in_hse06_ev": {"mean": 3.76, "standard_deviation": 0.28, "sites": 5}, "above_valence_edge_by_site_in_hse06_ev": [1.8, null, 2.18, 1.69, 2.29, 1.71], "notes_on_hse06": ["At 1 of the 6 sites there is no value, as a carrier lay away from the defect, the orbital nearest the gap wasn't the defect's, the changed state wasn't found on it, or a calculation failed. Any mean leaves such sites out."]}, {"from_charge": "+2", "to_charge": "+3", "above_valence_edge_in_hse06_ev": {"mean": -0.5, "sites": 1}, "below_conduction_edge_in_hse06_ev": {"mean": 6.23, "sites": 1}, "above_valence_edge_by_site_in_hse06_ev": [null, null, -0.5, null, null, null], "notes_on_hse06": ["At 5 of the 6 sites there is no value, as a carrier lay away from the defect, the orbital nearest the gap wasn't the defect's, the changed state wasn't found on it, or a calculation failed. Any mean leaves such sites out.", "At 1 of the 6 sites it lies within the valence band."]}, {"from_charge": "+2", "to_charge": "+1", "above_valence_edge_in_hse06_ev": {"mean": 2.48, "standard_deviation": 0.43, "sites": 6}, "below_conduction_edge_in_hse06_ev": {"mean": 3.25, "standard_deviation": 0.5, "sites": 6}, "above_valence_edge_by_site_in_hse06_ev": [2.17, 2.29, 3.29, 2.2, 2.3, 2.62]}, {"from_charge": "+1", "to_charge": "+2", "above_valence_edge_in_hse06_ev": {"mean": -0.37, "standard_deviation": 0.16, "sites": 4}, "below_conduction_edge_in_hse06_ev": {"mean": 6.11, "standard_deviation": 0.24, "sites": 4}, "above_valence_edge_by_site_in_hse06_ev": [-0.26, null, -0.59, null, -0.38, -0.26], "notes_on_hse06": ["At 4 of the 6 sites it lies within the valence band.", "At 2 of the 6 sites there is no value, as a carrier lay away from the defect, the orbital nearest the gap wasn't the defect's, the changed state wasn't found on it, or a calculation failed. Any mean leaves such sites out."]}, {"from_charge": "+1", "to_charge": "0", "above_valence_edge_in_hse06_ev": {"mean": 3.68, "standard_deviation": 0.52, "sites": 6}, "below_conduction_edge_in_hse06_ev": {"mean": 2.05, "standard_deviation": 0.62, "sites": 6}, "above_valence_edge_by_site_in_hse06_ev": [3.75, 2.8, 3.52, 3.6, 4.21, 4.18]}, {"from_charge": "0", "to_charge": "+1", "above_valence_edge_in_hse06_ev": {"mean": 0.59, "standard_deviation": 0.28, "sites": 6}, "below_conduction_edge_in_hse06_ev": {"mean": 5.14, "standard_deviation": 0.34, "sites": 6}, "above_valence_edge_by_site_in_hse06_ev": [0.68, 0.31, 0.33, 0.57, 1.07, 0.6]}, {"from_charge": "0", "to_charge": "−1", "above_valence_edge_in_hse06_ev": {"mean": 5.62, "standard_deviation": 0.27, "sites": 6}, "below_conduction_edge_in_hse06_ev": {"mean": 0.11, "standard_deviation": 0.3, "sites": 6}, "above_valence_edge_by_site_in_hse06_ev": [5.55, 5.91, 5.19, 5.71, 5.89, 5.49], "notes_on_hse06": ["At 3 of the 6 sites it lies within the conduction band."]}, {"from_charge": "−1", "to_charge": "0", "above_valence_edge_in_hse06_ev": {"mean": 2.17, "standard_deviation": 0.38, "sites": 6}, "below_conduction_edge_in_hse06_ev": {"mean": 3.56, "standard_deviation": 0.55, "sites": 6}, "above_valence_edge_by_site_in_hse06_ev": [1.91, 1.68, 2.31, 2.64, 1.93, 2.52]}], "u_by_charge_in_hse06_ev": {"+2": {"mean": 0.42, "standard_deviation": 0.29, "sites": 5}, "+1": {"mean": 1.13, "standard_deviation": 0.45, "sites": 6}, "0": {"mean": 1.83, "standard_deviation": 0.37, "sites": 6}}, "states_in_hse06": [{"charge": "+3", "sites_by_where_its_carriers_lie": {"on or beside the defect": 5, "some trapped elsewhere in the film": 1}, "sites_where_it_is_the_lowest_of_the_charges_tried_somewhere_in_the_gap": 6, "sites_by_unpaired_electrons": {"0": 5, "2": 1}, "sites_by_element_with_most_spin": {"Cr": 1}, "sites_with_a_new_bond_between_anions": {"O–O": 1}, "the_guests_spin_and_bonds_are_of": "the 5 of these sites with no carrier elsewhere", "bonds_of_the_added_Cr": {"O": {"mean_number": 4.0, "mean_length_angstrom": 1.63}}, "formation_energy_in_r2scan_ev": {"mean": 0.82, "standard_deviation": 0.51, "sites": 6}}, {"charge": "+2", "sites_by_where_its_carriers_lie": {"on or beside the defect": 6}, "sites_where_it_is_the_lowest_of_the_charges_tried_somewhere_in_the_gap": 5, "sites_by_unpaired_electrons": {"1": 6}, "sites_by_element_with_most_spin": {"Cr": 6}, "spin_on_the_added_Cr_where_the_state_has_unpaired_electrons": {"mean": 1.02, "standard_deviation": 0.05, "sites": 6}, "bonds_of_the_added_Cr": {"O": {"mean_number": 4.5, "mean_length_angstrom": 1.76}}, "formation_energy_in_r2scan_ev": {"mean": 0.93, "standard_deviation": 0.36, "sites": 6}}, {"charge": "+1", "sites_by_where_its_carriers_lie": {"on or beside the defect": 6}, "sites_where_it_is_the_lowest_of_the_charges_tried_somewhere_in_the_gap": 6, "sites_by_unpaired_electrons": {"2": 6}, "sites_by_element_with_most_spin": {"Cr": 6}, "spin_on_the_added_Cr_where_the_state_has_unpaired_electrons": {"mean": 1.9, "standard_deviation": 0.06, "sites": 6}, "bonds_of_the_added_Cr": {"O": {"mean_number": 4.8, "mean_length_angstrom": 1.86}}, "formation_energy_in_r2scan_ev": {"mean": 1.47, "standard_deviation": 0.34, "sites": 6}}, {"charge": "0", "sites_by_where_its_carriers_lie": {"on or beside the defect": 6}, "sites_where_it_is_the_lowest_of_the_charges_tried_somewhere_in_the_gap": 6, "sites_by_unpaired_electrons": {"3": 6}, "sites_by_element_with_most_spin": {"Cr": 6}, "spin_on_the_added_Cr_where_the_state_has_unpaired_electrons": {"mean": 2.78, "standard_deviation": 0.01, "sites": 6}, "bonds_of_the_added_Cr": {"O": {"mean_number": 5.0, "mean_length_angstrom": 1.96}}, "formation_energy_in_r2scan_ev": {"mean": 3.1, "standard_deviation": 0.5, "sites": 6}}, {"charge": "−1", "sites_by_where_its_carriers_lie": {"on or beside the defect": 6}, "sites_where_it_is_the_lowest_of_the_charges_tried_somewhere_in_the_gap": 6, "sites_by_unpaired_electrons": {"4": 6}, "sites_by_element_with_most_spin": {"Cr": 6}, "spin_on_the_added_Cr_where_the_state_has_unpaired_electrons": {"mean": 3.66, "standard_deviation": 0.02, "sites": 6}, "bonds_of_the_added_Cr": {"O": {"mean_number": 4.0, "mean_length_angstrom": 2.01}}, "formation_energy_in_r2scan_ev": {"mean": 6.44, "standard_deviation": 0.65, "sites": 6}}], "film": {"cells": 6, "atoms_in_a_cell": {"Al": 28, "Hf": 14, "O": 70}, "atoms_of_all_its_cells_by_number_of_bonds_in_r2scan": {"Al": {"4": 67, "5": 84, "6": 17}, "Hf": {"5": 4, "6": 35, "7": 39, "8": 6}, "O": {"2": 12, "3": 315, "4": 93}}, "density_in_r2scan_rvv10_g_per_cm3": 5.79, "static_dielectric_constant_in_r2scan": 13.41, "electronic_dielectric_constant_in_r2scan": 3.41, "gap_in_hse06_ev": 5.73, "gap_in_r2scan_ev": 4.59, "cells_found_to_trap_one_hole_stably_with_nothing_added_in_hse06": "6 of 6", "level_of_that_hole_above_valence_edge_in_hse06_ev": {"mean": 0.83, "standard_deviation": 0.22, "sites": 6}, "cells_found_to_trap_one_electron_stably_with_nothing_added_in_hse06": "6 of 6", "level_of_that_electron_above_valence_edge_in_hse06_ev": {"mean": 5.22, "standard_deviation": 0.3, "sites": 6}}, "run_times": ["a batch of r²SCAN relaxations in our DFT code, 125 runs (112 atoms): 14 to 1,085 s each on 16 vCPUs (AMD EPYC, Intel Xeon).", "a batch of r²SCAN single points in our DFT code, 6 runs (112 atoms): 10 to 14 s each on 16 vCPUs (AMD EPYC).", "a batch of HSE06 relaxations in our DFT code, 46 runs (112 atoms): 73 to 1,331 s each on 16 vCPUs (AMD EPYC, Intel Xeon).", "a batch of HSE06 single points in our DFT code, 12 runs (112 atoms): 27 to 2,504 s each on 16 vCPUs (AMD EPYC).", "a further HSE06 relaxation in our DFT code, 4 runs (112 atoms): 499 to 1,474 s each on 16 vCPUs (Intel Xeon).", "a further r²SCAN relaxation in our DFT code (112 atoms): 121 s on 16 vCPUs (Intel Xeon).", "a further HSE06 single point in our DFT code (112 atoms): 623 s on 8 vCPUs (Intel Xeon)."]}